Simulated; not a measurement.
{"property": "core-level binding energies and their shifts (XPS)", "surface": "TiN(111), with a full layer of O in the places of the next N, and H on one O in three", "species": "What this step leaves on the surface.", "step": "First ligand exchange, on TiN(111), with a full layer of O in the places of the next N, and H on one O in three: SiH₃(NiPr₂) binds at O–H and loses NiPr₂ as HNiPr₂", "equation": "O–H* + SiH₃(NiPr₂) → O–SiH₃* + HNiPr₂", "notation": "A star marks what is bound to the surface. NiPr₂ is diisopropylamido.", "molecules": ["SiH₃(NiPr₂), (diisopropylamino)silane (DIPAS)", "HNiPr₂, diisopropylamine"], "structure_from": "r²SCAN+rVV10 in our DFT code relaxed it, after a search with a learned potential. In that functional the step's energy is -0.77 eV, where a negative one is downhill. That doesn't show that the step occurs, and the product may have lower forms.", "series": ["Core levels after a step on several surfaces: SiH₃(NiPr₂) binds at X–H and loses NiPr₂ as HNiPr₂, changing the surface"], "slab": "The slab was cut from the bulk crystal, with 7 atomic layers, of which 4 are Ti. The lowest 3 are held at the bulk's places. A held layer of O covers its back. Here its cell has 48 Ti, 36 N, 24 O, 6 H and Si in all, on 0.93 nm², which makes 1.08 of the added species per nm². The full, ordered layer is an idealised ending.", "definition": "A binding energy is the energy that takes one electron out of that atom's core shell, with the other electrons relaxed and the nuclei held, as in the main line of an X-ray photoelectron spectrum (XPS). It counts from the Fermi level. For a shift from a gas, the clean face's work function is added. A shift is this line less the other, so that a positive one is a higher binding energy. Its initial-state part is the change in the depth of the shell's Kohn–Sham level without a hole, and its final-state part is the rest, which is negative where the hole is better screened. Satellites, multiplets and vibrations are left out.", "method": "Plane-wave PAW DFT in VASP 6.6.1, in r²SCAN, RPBE and PBEsol, all on that one structure, with a cutoff of 450 eV, real-space projectors, Gaussian smearing of 0.15 eV, a shifted 3×3 mesh, and the Coulomb kernel cut off across the vacuum. The PAW files are Ti_sv, N_GW, O, H and Si_GW. Each energy is the difference of two self-consistent total energies, with and without the hole (ΔSCF). The hole is spherical and has no spin, and the rest of the core is frozen. The runs have no spin. The electron goes to the Fermi level. Our own classical correction, for a charge and its mirror image with the calculated dipole, takes out the repulsion of the hole's periodic images. Charges are Bader's, from critic2, and count the hole's own. They're only a rough guide to a shift, since a hole makes its atom's basin swell, and the border between two atoms of one element moves easily. So a species' gain of Bader electrons overstates what the hole draws from the slab, most of all where its atom is bonded to the surface. A bond here is a distance within about 0.4 Å of the sum of two covalent radii. For H that is 0.3 Å, so a line's fragment may be named without an H that bridges to the surface.", "scale": "The calculation gives only differences, so each functional is made to match one measured line of each element, which no shift depends on: Si 2p3/2 at 107.1 eV in SiH4 gas (our estimate from the 107.3 eV that Ozaki et al., 2016 give for Si 2p, which we take for the doublet's centre); O 1s at 539.9 eV in H2O gas (as given by Ozaki et al., 2016); N 1s at 405.52 eV in NH3 gas (as given by Jana and Herbert, 2023); Ti 2p3/2 at 453.8 eV from the Fermi level in titanium (as given by the X-Ray Data Booklet).", "known_errors": "Our lab check was on faces of metals, clean and with atoms or small molecules. r²SCAN missed 19 measured shifts of the substrate's own top atoms by 0.07 eV on average, or 20% of their mean size (RPBE by 0.06 eV and PBEsol by 0.06 eV), and by 0.1 at most, and had the right sign in 15 of the 15 of 0.2 eV or more. It missed 34 binding energies by 0.20 eV on average, or 0.05% (RPBE by 0.26 eV and PBEsol by 0.27 eV), and by 0.7 at most. In a change of those from one species or surface to another it missed by 0.29 eV, or 23% of the changes' mean size. That met our own marks. It had no case like this one, with such a species on this sort of substrate, so these values' errors may be larger. The scale of Ti is set in a metallic crystal, and carries over to other materials less well. On such scales r²SCAN's binding energies of gases were off from measurements by -0.1 to +0.1 eV for Sn, -1.2 to -0.3 eV for Ti, -1.1 to -0.3 eV for Cr, +0.3 to +0.4 eV for Fe and +0.2 to +0.9 eV for Co (at most 0.3%), and no other element was tested. A distance between such a line and another element's has that error too, and shifts between like compounds should be surer. On the molecules by which we chose the PAW files, r²SCAN's shifts differed on average from those of all-electron PySCF, whose whole core relaxes, by 0.18 eV for Si (7%; 6 molecules; 0.11 eV in the final-state part alone), 0.03 eV for O (2%; 8 molecules; 0.05 eV in the final-state part alone), 0.04 eV for N (1%; 8 molecules; 0.02 eV in the final-state part alone) and 0.09 eV for Ti (3%; 3 molecules; 0.10 eV in the final-state part alone). In tests on Al, Cu or Ru, a line moved by 0.02 eV on average and 0.07 at most with the holes twice as far apart, at the same coverage (6 holes, in PBEsol); by 0.01 eV on average and 0.02 at most with a finer k-mesh (6 holes, in PBEsol); by 0.04 eV on average and 0.14 at most with a cutoff of 600 eV and exact projectors (6 holes, in r²SCAN). At the top of a tall species the holes' distance moved one by 0.11 eV. No thicker slab of a metal was tested. No shift of a surface species from a free molecule was checked against measurements, and such a one also has the error of the face's vacuum level. The lines are for this coverage, and include the field of the species in the other cells. In three PBEsol tests outside metals, a quarter of the coverage moved a line by 0.14 to 0.37 eV, or 14 to 27% of the species' change to the vacuum level. A line also depends on its structure: bonds 0.02 Å shorter moved one molecule's Hf 4f by 0.22 eV.", "substrate": {"about": "Its own lines are of a hole in a supercell of 128 atoms of the bulk crystal, at the slab's calculated lattice. The scales' crystals have lattices of their own, so even a pure metal's line can differ a little from the one that sets its scale.", "binding_energy_eV": {"Ti 2p3/2": {"r²SCAN": 454.73, "RPBE": 454.75, "PBEsol": 454.76}, "N 1s": {"r²SCAN": 397.22, "RPBE": 397.22, "PBEsol": 397.43}}, "clean_face's_work_function_eV": {"r²SCAN": 3.48, "RPBE": 3.35, "PBEsol": 3.56}, "work_function_with_the_species_in_r²SCAN_eV": 3.71}, "lines": [{"line": "Si 2p3/2", "atom": "Si1", "which_is": "Si in SiH3, bonded to 3 H, and to O of the surface", "atoms_like_it_with_itself": 1, "bond_lengths_ang": {"H": [1.48, 1.48, 1.48], "surface O": [1.68]}, "height_over_the_clean_face's_outermost_heavy_atom_ang": 1.7, "binding_energy_eV": {"r²SCAN": 101.72, "RPBE": 101.61, "PBEsol": 101.52}, "shifts": [{"from": "free SiH3(NiPr2)'s Si bonded to 3 H and N", "eV": {"r²SCAN": -1.21, "RPBE": -1.39, "PBEsol": -1.31}, "initial-state_part_in_r²SCAN_eV": 0.38, "final-state_part_in_r²SCAN_eV": -1.59}], "in_r²SCAN": {"bader_charge_without_and_with_the_hole_e": [2.76, 2.03], "species'_gain_of_bader_electrons_with_the_hole": 0.57, "correction_for_the_hole's_images_already_included_eV": -0.08}}, {"line": "O 1s", "atom": "O2", "which_is": "surface O bonded to 3 Ti, and to Si of the species", "atoms_like_it_with_itself": 1, "bond_lengths_ang": {"Ti": [2.15, 2.15, 2.16], "species Si": [1.68]}, "height_over_the_clean_face's_outermost_heavy_atom_ang": 0.1, "binding_energy_eV": {"r²SCAN": 531.98, "RPBE": 531.81, "PBEsol": 531.96}, "in_r²SCAN": {"bader_charge_without_and_with_the_hole_e": [-1.52, -0.93], "correction_for_the_hole's_images_already_included_eV": -0.04}}], "agreement_of_the_functionals": {"shifts_whose_sign_they_agree_on": 1, "shifts_whose_sign_they_disagree_on": 0, "their_mean_span": "0.18 eV, or 15% of the shifts' mean size"}, "clean_face's_top_atoms'_binding_energies_in_r²SCAN_eV": ["O bonded to H and 3 Ti, 0.0 Å deep: 532.67", "O bonded to 3 Ti, 0.1 Å deep: 530.14"], "structure": {"about": "In Å, with z along the outward normal. The atoms with lines are numbered, and the rest of the species and the slab's nearest atoms follow.", "cell_ang": [[10.347, 0.0, 0.0], [-5.174, 8.961, 0.0], [0.0, 0.0, 22.0]], "atoms": ["Si1 0.00 0.00 0.00", "O2 0.00 0.00 -1.68", "H 1.32 -0.46 0.47", "H -1.06 -0.92 0.47", "H -0.27 1.38 0.47", "Ti 0.90 -1.55 -2.87", "Ti 0.90 1.55 -2.87", "Ti -1.79 0.00 -2.87", "O -2.59 -1.49 -1.85", "O 0.00 2.99 -1.85", "O 2.59 -1.49 -1.85", "N -0.85 -1.48 -4.05", "N -0.85 1.48 -4.05", "N 1.71 0.00 -4.05", "O -2.58 1.49 -1.84", "O 0.00 -2.98 -1.84", "O 2.58 1.49 -1.84", "Ti 3.37 0.00 -2.86", "Ti -1.68 -2.92 -2.86", "Ti -1.68 2.92 -2.86", "Ti 0.00 0.00 -5.27"]}, "run_times": ["the ground state of a slab in VASP, in PBEsol and then RPBE and then r²SCAN (115 atoms): 2,815 s on 16 vCPUs (AMD EPYC).", "a core hole of a slab in VASP, in PBEsol and then RPBE and then r²SCAN, 2 runs (115 atoms): 2,900 to 3,157 s each on 16 vCPUs (AMD EPYC, Intel Xeon)."]}